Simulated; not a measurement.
{"step": "H in the O vacancy → the vacancy + H on a nearby anion, in a cell of charge +1", "site": "a vacancy of O", "place": "6.7 Å into the amorphous Al₂O₃ from interface 1, the upper (001) face of Si under Al₂O₃", "stack": "Al₂O₃ on Si(001)", "series": ["the reactions of one O vacancy (at O243, a vacancy of O) in a stack of Al₂O₃ on Si(001), by the reagent", "the step H in the O vacancy → the vacancy + H on a nearby anion, in a cell of charge +1, at the O vacancy of amorphous Al₂O₃ in a stack of Al₂O₃ on Si(001), by its depth at interface 1, the upper (001) face of Si under Al₂O₃"], "model": "The clean cell has 255 atoms and is 10.9 × 10.9 Å in the plane. It repeats 17 Å of Si and 15 Å of amorphous Al₂O₃, with no vacuum. The cell is a periodic stack of 17 Å of Si(001), at its own r²SCAN lattice in the plane, and 15 Å of amorphous Al₂O₃, of about 3.2 g/cm³. The channel's two faces have 24 Si–O and 4 Si–H bonds, and 2 Si–Si between their own atoms. The film has just enough oxygen to close every shell. The learned potentials NEP89 and PET-MAD melted the film and cooled it over about 110 ps, with restraints that kept the faces' chosen bonds, the layers and a small dipole, and kept it from crystallising. It was chosen from several such quenches for a clean gap and a weak field in the channel, in r²SCAN. r²SCAN made and undid 12 defects in it, to let it settle, and relaxed its atoms and its period. A real interface has many local structures, and this is only one model. The disorder of so small a cell leaves a built-in field of about 0.7 V/nm in the film, in HSE06, which shifts its levels with depth.", "method": "Plane-wave PAW DFT in our DFT code, with waves that fade out about a cutoff of 510 eV and end at 561, the one k-point (¼, ¼, ¼) and 0.01 eV of Gaussian smearing. A model of springs sketched routes for this step, with its possible partners and the sides from which they meet. A learned potential followed those, and proposed 4 routes. The meta-GGA r²SCAN took a single point at each one's top, and relaxed the ends of the lowest 3, with all atoms free in a fixed lattice. It ran a climbing-image nudged elastic band of five inner images on 1 of them. That path dipped under an end, so it was run again from the dip. The screened hybrid HSE06 then relaxed that route's ends and band again. The values in the double range-separated hybrid HISS are single points on HSE06's structures. A charge's periodic images are removed by this study's own solution of Komsa and Pasquarello's model for layered dielectrics. A band edge is the bulk's in the same functional, lined up by the potential in its layer. Every functional's start, top and end were solved with a search for lower electronic states. This is one step at one site of one model, and another mechanism can be lower. The energies have no vibrations, tunnelling or temperature.", "known_errors": "Against 10 measured activation energies of H₂'s reaction with dangling bonds and of the H's loss, with zero-point terms, HSE06 was 0.35 eV off on average (16% of their size). That missed our marks, but beat predicting no change between like cases. The others' mean misses were: HISS 0.36 eV (17%), r²SCAN 0.39 eV (18%). At the Si and Ge of a channel, its barriers counted from H₂ in the gas were on average 0.33 eV too low (21%), and its energies to free an H atom 0.48 eV too high (18%). Some of the measured barriers count from H₂ dissolved in the oxide, which could move that first error by 0.1 eV (6%) either way. Those are all in Si, SiGe, SiC or SiO₂, and no other material's, passivant's or step's energy was checked. In 162 cases drawn at random, a wider search from another seed found a top over 0.1 eV lower in r²SCAN for 11, by up to 1.05 eV (65% of its barrier). In 124 cases, VASP's r²SCAN barrier on the same structures differed by 0.01 eV on average (0.9%).", "notes": ["The two paths differ in whether Al132–O186, O138–Al244 and Al168–O186 change, so some of the functionals' spread may come from that."], "conventions": "The reaction energy is the end's less the start's. Each is this route's own local minimum, with the reactants or the products side by side, and their lowest form can lie well under it. Atoms keep their numbers in the clean stack, but for added ones and the site's own H, which follow those, and z runs across the layers. Each near atom is given in one periodic image, so a bond may cross the cell's edge. An IAO charge is an atom's charge in our DFT code's intrinsic atomic orbitals. This thin cell's gap is wider than the bulk's, so it can hold a carrier on atoms that it would leave in a thick layer.", "bonds_in_HSE06": {"broken": ["Al168–O196", "O173–Al254", "Al192–H256", "Al241–H256"], "formed": ["O173–H256", "Al192–Al241", "O196–Al220"]}, "barrier_eV": {"HSE06": 2.31, "HISS": 2.57, "r²SCAN": 2.37}, "reverse_barrier_eV": {"HSE06": 0.35, "HISS": 0.42, "r²SCAN": 0.21}, "reaction_energy_eV": {"HSE06": 1.96, "HISS": 2.15, "r²SCAN": 2.16}, "agreement_of_the_functionals": {"spread_of_the_barrier": "0.26 eV, or 11% of HSE06's barrier", "all_give_the_reaction_energy_one_sign": true}, "paths": {"HSE06": {"distance_along_it_angstrom": [0.0, 0.73, 1.35, 1.99, 2.71, 3.09, 3.57], "uncorrected_energy_eV": [0.0, 0.02, 0.29, 0.92, 2.31, 2.04, 1.96], "lengths_angstrom": {"Al168–O196": [1.98, 2.05, 2.11, 2.15, 2.19, 2.22, 2.32], "O173–Al254": [1.91, 1.92, 2.25, 2.76, 2.98, 2.98, 2.88], "O173–H256": [2.78, 2.82, 2.67, 2.17, 1.3, 1.02, 1.0], "Al192–Al241": [2.85, 2.83, 2.82, 2.72, 2.6, 2.53, 2.51], "Al192–H256": [1.67, 1.66, 1.66, 1.78, 2.33, 2.64, 2.85], "O196–Al220": [2.66, 2.32, 2.17, 2.08, 2.03, 1.98, 1.93], "Al224–H256": [3.09, 3.09, 3.11, 3.03, 2.88, 2.87, 2.97], "Al241–H256": [1.67, 1.67, 1.67, 1.7, 1.89, 2.1, 2.22]}}, "r²SCAN": {"distance_along_it_angstrom": [0.0, 0.57, 1.16, 1.76, 2.33, 2.9, 3.55], "uncorrected_energy_eV": [0.0, 0.01, 0.08, 0.48, 1.31, 2.37, 2.17], "lengths_angstrom": {"Al132–O186": [2.22, 2.5, 2.65, 2.64, 2.63, 2.62, 2.73], "O138–Al244": [2.26, 2.44, 2.56, 2.53, 2.52, 2.52, 2.61], "Al168–O186": [2.34, 2.21, 2.15, 2.12, 2.1, 2.08, 2.04], "Al168–O196": [1.98, 2.02, 2.08, 2.13, 2.16, 2.19, 2.3], "O173–Al254": [1.91, 1.91, 1.99, 2.46, 2.78, 2.96, 2.87], "O173–H256": [2.76, 2.8, 2.78, 2.54, 1.97, 1.27, 1.01], "Al192–Al241": [2.86, 2.84, 2.83, 2.8, 2.69, 2.59, 2.52], "Al192–H256": [1.66, 1.66, 1.66, 1.67, 1.91, 2.37, 2.81], "O196–Al220": [2.71, 2.47, 2.23, 2.11, 2.06, 2.02, 1.94], "Al224–H256": [3.08, 3.09, 3.1, 3.1, 2.99, 2.89, 2.97], "Al241–H256": [1.67, 1.67, 1.67, 1.67, 1.72, 1.9, 2.19]}}}, "hydrogen's_vibrations_in_r²SCAN": {"moving_atoms_with_all_others_held": ["H256"], "harmonic_modes_per_cm": {"start": [794, 1303, 1855], "top": ["1143i", 1037, 1466], "end": [790, 1298, 2713]}, "zero_point_energy_to_add_eV": {"barrier": {"H": -0.09, "D": -0.064}, "reverse_barrier": {"H": -0.142, "D": -0.101}, "reaction_energy": {"H": 0.053, "D": 0.037}}}, "rates": {"about": "Estimates as (kT/h) exp(−barrier/kT), with any zero-point term above, and with no entropy or tunnelling. They are for atoms that already lie as at that end, so the supply of a reactant isn't in them. A barrier under 0.15 eV has none, nor has a path with no top between its ends, or an end that is held or that lies over a dip. The isotope ratio is from the harmonic partition functions of the modes above. An error of 0.1 eV is a factor of 18 at 125 °C, and of 6 at 400 °C.", "forward at 125 °C": {"log10_per_second": {"HSE06": -15.2, "HISS": -18.5, "r²SCAN": -15.9}, "spread_in_decades": 3.3, "rate_over_that_with_D_for_every_moving_H": 2.3}, "forward at 400 °C": {"log10_per_second": {"HSE06": -3.5, "HISS": -5.4, "r²SCAN": -3.9}, "spread_in_decades": 1.9, "rate_over_that_with_D_for_every_moving_H": 1.7}, "reverse at 125 °C": {"log10_per_second": {"HSE06": 10.3, "HISS": 9.4}, "spread_in_decades": 0.9, "rate_over_that_with_D_for_every_moving_H": 3.5}, "reverse at 400 °C": {"log10_per_second": {"HSE06": 11.6, "HISS": 11.1}, "spread_in_decades": 0.5, "rate_over_that_with_D_for_every_moving_H": 2.2}}, "electrons_in_HSE06": {"gap of Si, eV": 1.13, "start": {"iao_charges": {"H256": -0.24, "Al192": 1.3, "Al241": 1.3, "Al224": 1.32, "O173": -0.89}}, "top": {"iao_charges": {"H256": 0.18, "Al192": 1.04, "Al241": 1.06, "Al224": 1.33, "O173": -0.84}, "localised orbitals over the valence edge of Si": [{"eV": -1.45, "spin": "both", "filling": 1.0, "largest_shares": {"H256": 0.22, "Al192": 0.17, "O173": 0.16, "Al241": 0.12}}]}, "end": {"iao_charges": {"H256": 0.35, "Al192": 0.94, "Al241": 0.93, "Al224": 1.32, "O173": -0.77}, "localised orbitals over the valence edge of Si": [{"eV": -0.87, "spin": "both", "filling": 1.0, "largest_shares": {"Al192": 0.27, "Al241": 0.23, "H256": 0.13, "O193": 0.07}}]}}, "ends_in_HSE06": {"start": [{"atom": "H256", "bonds_angstrom": {"Al192": 1.665, "Al241": 1.673}, "bond_angles_degrees": [117.4]}, {"atom": "Al192", "bonds_angstrom": {"H256": 1.665, "O141": 1.688, "O134": 1.749, "O228": 1.767}, "bond_angles_degrees": [98.0, 101.3, 104.7, 115.3, 115.5, 121.5]}, {"atom": "Al241", "bonds_angstrom": {"H256": 1.673, "O128": 1.703, "O232": 1.731, "O193": 1.764}, "bond_angles_degrees": [93.1, 99.7, 102.4, 113.2, 113.9, 130.0]}, {"atom": "Al224", "bonds_angstrom": {"O242": 1.762, "O183": 1.804, "O149": 1.845, "O166": 1.94, "O233": 1.944}}, {"atom": "O173", "bonds_angstrom": {"Al220": 1.746, "Al157": 1.881, "Al254": 1.91}, "bond_angles_degrees": [92.8, 124.1, 131.2]}], "end": [{"atom": "H256", "bonds_angstrom": {"O173": 0.998}}, {"atom": "Al192", "bonds_angstrom": {"O141": 1.736, "O134": 1.827, "O228": 1.843, "Al241": 2.513}, "bond_angles_degrees": [91.1, 94.6, 95.4, 108.6, 109.5, 145.1]}, {"atom": "Al241", "bonds_angstrom": {"O128": 1.73, "O232": 1.782, "O193": 1.794, "Al192": 2.513}, "bond_angles_degrees": [87.2, 88.1, 96.8, 114.1, 116.5, 143.4]}, {"atom": "Al224", "bonds_angstrom": {"O242": 1.76, "O183": 1.794, "O149": 1.808, "O233": 1.951, "O166": 2.0}}, {"atom": "O173", "bonds_angstrom": {"H256": 0.998, "Al220": 1.826, "Al157": 1.888}, "bond_angles_degrees": [93.4, 104.1, 143.8]}]}, "near_atoms_in_HSE06_angstrom": {"start": {"H256": [-0.92, 0.41, 0.32], "O173": [1.37, -1.09, -0.15], "Al241": [-1.17, -1.01, 1.16], "Al192": [-1.62, 1.8, 0.93], "Al220": [1.91, 0.53, -0.54], "O242": [0.63, 1.23, -1.57], "O232": [-0.76, -2.43, 0.25], "Al157": [0.42, -2.35, -1.17], "O204": [1.66, 1.92, 0.54], "O193": [-0.45, -0.37, 2.64], "Al224": [-0.45, 0.46, -2.73], "O166": [-0.52, -1.46, -2.5], "O141": [-0.84, 3.06, 0.12], "O149": [-2.21, 0.5, -2.21], "O128": [-2.82, -0.91, 1.58], "O228": [-3.31, 1.56, 0.5], "O188": [2.26, -1.68, 2.33], "O134": [-1.83, 2.03, 2.65], "O131": [2.1, -3.15, -1.12], "O236": [3.69, 0.59, -0.55], "Al254": [2.46, -2.42, 0.66], "O196": [2.93, 0.6, -2.99], "O183": [0.6, 0.11, -4.16], "O233": [-1.01, 2.02, -3.75], "Al219": [-2.63, 1.96, -3.17], "Al161": [1.97, 1.26, -4.32], "Al168": [4.05, 1.83, -1.9]}, "top, those over 0.1 Å from the start": {"H256": [0.0, 0.0, 0.0], "O173": [1.01, -0.67, -0.47], "Al192": [-1.46, 1.61, 0.82], "Al220": [2.02, 0.7, -0.95], "O242": [0.6, 1.5, -1.8], "Al157": [0.35, -2.24, -1.14], "O204": [1.71, 1.95, 0.37], "O193": [-0.46, -0.51, 2.7], "Al224": [-0.5, 0.54, -2.79], "O188": [2.19, -1.83, 2.23], "O134": [-1.79, 1.92, 2.58], "O131": [2.01, -3.04, -0.84], "O236": [3.79, 0.66, -0.53], "Al254": [2.68, -2.78, 0.82], "O196": [2.81, 0.56, -2.81], "O233": [-1.1, 2.1, -3.83], "Al219": [-2.7, 2.04, -3.19], "Al168": [4.24, 1.91, -1.85]}, "end, those over 0.1 Å from the start": {"H256": [0.5, -0.19, -0.11], "O173": [1.24, -0.71, -0.54], "Al241": [-1.22, -0.87, 1.12], "Al192": [-1.47, 1.62, 0.85], "Al220": [2.13, 0.79, -1.07], "O242": [0.6, 1.48, -1.78], "O232": [-0.67, -2.35, 0.29], "O204": [1.75, 1.93, 0.35], "O193": [-0.5, -0.53, 2.73], "Al224": [-0.5, 0.56, -2.8], "O188": [2.16, -1.83, 2.23], "O131": [2.02, -3.08, -0.84], "O236": [3.88, 0.71, -0.58], "Al254": [2.68, -2.79, 0.83], "O196": [2.8, 0.55, -2.86], "O233": [-1.08, 2.11, -3.83], "Al219": [-2.69, 2.05, -3.19], "Al168": [4.34, 1.96, -1.86]}}, "run_times": ["r²SCAN relaxation in our DFT code (255 atoms): 63 s on 16 vCPUs (AMD EPYC).", "r²SCAN single point with a search for lower states in our DFT code, 4 runs (255 atoms): 118 to 181 s each on 16 vCPUs (AMD EPYC, Intel Xeon, Intel Xeon 6975P-C).", "sketches of the reaction's routes from a model of springs: 5 s on 2 vCPUs (AMD EPYC).", "searches for saddles and their ends with a learned potential, and not DFT (255 atoms): 34 s on one shared H100.", "r²SCAN single point in our DFT code, 4 runs (255 atoms): 35 to 72 s each on 16 vCPUs (AMD EPYC, Intel Xeon).", "r²SCAN relaxation of a reaction's end in our DFT code, 8 runs (255 atoms): 78 to 200 s each on 16 vCPUs (AMD EPYC, Intel Xeon, Intel Xeon 6975P-C).", "r²SCAN elastic band in our DFT code, 2 runs (255 atoms): 400 to 636 s each on 16 vCPUs (AMD EPYC).", "HSE06 relaxation in our DFT code (255 atoms): 289 s on 16 vCPUs (AMD EPYC).", "HSE06 single point with a search for lower states in our DFT code, 4 runs (255 atoms): 433 to 972 s each on 32 vCPUs (AMD EPYC, Intel Xeon).", "HSE06 relaxation of a reaction's end in our DFT code, 2 runs (255 atoms): 280 to 486 s each on 16 vCPUs (Intel Xeon).", "HSE06 elastic band in our DFT code (255 atoms): 2,564 s on 32 vCPUs (Intel Xeon).", "HISS single point with a search for lower states in our DFT code, 4 runs (255 atoms): 512 to 1,063 s each on 32 vCPUs (AMD EPYC, Intel Xeon).", "r²SCAN displacements of hydrogen in our DFT code, 3 runs (255 atoms): 171 to 266 s each on 16 vCPUs (AMD EPYC, AMD EPYC 9755, Intel Xeon 6975P-C)."]}